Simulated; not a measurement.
{"formula": "Sr3ZnAl4O10", "space_group": "Pca2_1", "property": "orbital make-up of the electronic states", "method": {"name": "r²SCAN, with Löwdin's projections of the states", "program": "our DFT code", "known_error": "In our tests on 61 crystals, our DFT code and VASP agreed within 0.05 eV on a centre and 1 point on a share nine times in ten, but another choice of orbitals often changes a share by 10 to 60% of itself, and typically moves a centre by 0.1 eV, or by 0.3 for an early metal's d and 0.7 for a metal's p."}, "notes": ["Our DFT code projects the states on free atoms' orbitals, made orthogonal by Löwdin's method, and our own script averages over energy, so counts and shares are approximate.", "A shell's centre is the mean energy of the middle 80% of its filled states, over all its element's atoms, and its marks are the means around their 10% and 90% points. Its count includes its share of the bonds, so a formally empty shell has one too.", "What a shell has below the lowest energy that is counted, as in the 2s bands of N, O and F, is left out, so its count can be short.", "In our tests against measurement (in arXiv:1505.05245 and arXiv:2007.11150), r²SCAN put the d states of Zn and Cd 1.6 to 3.2 eV too high.", "Energies are from the valence-band top, and states are counted down to −12 eV, or −17 for Zn 3d. A shell may have gaps between its marks, so its centre is a mean and needn't be a level. Weight in a distant band can pull a mark far out, and the centre too.", "The shares of the highest filled and the lowest empty state are means over any states that are degenerate with them. Those within 0.3 eV can differ, since a flatter band nearby can outweigh that state.", "The empty d shell of Sr is projected on for the shares, and not for the counts.", "The d shell of Sr is wide enough to take in part of the neighbours' states, so its weight in the filled states can be too high.", "The remaining notes are on the crystal's structure and ground state.", "The gap in r²SCAN is typically 20 to 30% too narrow, by our tests."], "caution": "Some of these results are doubtful; see the notes after them.", "structure": {"cell": {"a": 17.035, "b": 5.26, "c": 11.099}, "sites": [["Sr", "4a", 0.0985, 0.1762, 0], ["Sr", "4a", 0.104, 0.1806, 0.352], ["Sr", "4a", 0.2066, 0.2064, 0.669], ["Zn", "4a", 0.0792, 0.6221, 0.5241], ["Al", "4a", 0.0259, 0.1249, 0.675], ["Al", "4a", 0.0753, 0.6122, 0.8161], ["Al", "4a", 0.1676, 0.7325, 0.1746], ["Al", "4a", 0.2474, 0.6785, 0.9237], ["O", "4a", 0.0035, 0.505, 0.916], ["O", "4a", 0.0625, 0.9789, 0.5449], ["O", "4a", 0.0663, 0.944, 0.7959], ["O", "4a", 0.0644, 0.4364, 0.6805], ["O", "4a", 0.0755, 0.8871, 0.178], ["O", "4a", 0.165, 0.4049, 0.1723], ["O", "4a", 0.1677, 0.501, 0.8651], ["O", "4a", 0.1798, 0.4742, 0.4803], ["O", "4a", 0.2136, 0.8722, 0.045], ["O", "4a", 0.2167, 0.8672, 0.3023]], "relaxed_in": "r²SCAN", "starting_structure": "a guess, made by putting other elements into another crystal's structure, and relaxing or resizing it with learned potentials"}, "values": {"filled_shells": {"Zn 3d": {"electrons_per_atom": 9.9, "centre_eV": -3.94, "lower_mark_eV": -4.8, "upper_mark_eV": -1.3}, "Al 3p": {"electrons_per_atom": 0.7, "centre_eV": -2.97, "lower_mark_eV": -4.6, "upper_mark_eV": -1.3}, "O 2p": {"electrons_per_atom": 5.3, "centre_eV": -1.89, "lower_mark_eV": -4.4, "upper_mark_eV": -0.4}}, "shares_within_0.3_eV_of_the_valence_band_top_percent": {"O 2p": 87, "Zn 3d": 7, "Sr 4d": 2, "Al 3p": 1, "the rest": 2}, "shares_within_0.3_eV_of_the_conduction_band_bottom_percent": {"Sr 4d": 6, "O 2p": 5, "Al 3p": 1, "the rest": 88}, "shares_of_the_highest_filled_state_percent": {"O 2p": 90, "Zn 3d": 7, "Sr 4d": 1, "Al 3p": 1, "the rest": 2}, "shares_of_the_lowest_empty_state_percent": {"Sr 4d": 5, "O 2p": 3, "the rest": 92}}, "ground_state": {"method": "r²SCAN", "program": "our DFT code", "energy_above_hull_meV_per_atom": 0, "magnetic_order": "none"}, "notes_on_the_results": {"notes": ["The rest of the states lies in shells that aren't named, such as most elements' outer s, or in no orbital, as between the atoms. At the conduction-band bottom it is so large that the named shells are a poor description. Most metals' empty p shells aren't projected on, so their neighbours' counts and shares take in part of that weight."]}, "run_times": {"this_property": ["Our DFT code, r²SCAN single point with density of states, 2 runs (72 atoms, 45 k-points, 220-point k-mesh for the density of states): 9.8 to 10 min each on 16 vCPUs (AMD EPYC).", "Of these, the runs added for the analysis of the shells (methods run: r²SCAN) used 2.6 vCPU-hours.", "Of these, the runs added for the analysis of the band edges (methods run: r²SCAN) used 2.7 vCPU-hours.", "A calculation may also rest on runs that weren't added for it."]}}